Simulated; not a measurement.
{"formula": "C11H14N4O2", "space_group": "P1", "property": "band gap", "method": {"name": "HSE06, without phonons or spin–orbit coupling, but for the values that name the coupling", "program": "dft", "known_error": "In our tests on crystals of molecules or rare-gas atoms, HSE06's gap was 2 to 4.6 eV narrower than our G₀W₀'s and 3.8 narrower than one measured band gap, though 0.3 above one edge of absorption."}, "notes": ["Coordinates of k are in the reciprocal axes of the conventional cell."], "structure": {"cell": {"a": 7.628, "b": 8.381, "c": 9.072, "alpha": 92.11, "beta": 107.35, "gamma": 90.48}, "sites": [["C", "1a", 0, 0, 0], ["C", "1a", -0.0102, 0.3442, 0.3106], ["C", "1a", 0.0221, 0.3963, 0.8741], ["C", "1a", 0.0429, 0.4857, 0.3953], ["C", "1a", 0.0723, 0.9057, 0.1445], ["C", "1a", 0.0859, 0.0514, 0.376], ["C", "1a", 0.087, 0.2265, 0.4076], ["C", "1a", 0.1824, 0.7648, 0.1195], ["C", "1a", 0.3588, 0.9484, 0.8098], ["C", "1a", 0.4453, 0.4115, 0.2779], ["C", "1a", 0.5089, 0.7224, 0.8596], ["C", "1a", 0.5229, 0.8873, 0.8969], ["C", "1a", 0.5166, 0.3981, 0.0597], ["C", "1a", 0.5337, 0.4964, 0.1927], ["C", "1a", 0.5783, 0.4297, 0.923], ["C", "1a", 0.5789, 0.8367, 0.5003], ["C", "1a", 0.6064, 0.9205, 0.3807], ["C", "1a", 0.6496, 0.5994, 0.9195], ["C", "1a", 0.7313, 0.3408, 0.6552], ["C", "1a", 0.7958, 0.9151, 0.4026], ["C", "1a", 0.8159, 0.4103, 0.818], ["C", "1a", 0.8944, 0.9785, 0.2981], ["H", "1a", 0.0041, 0.6075, 0.3693], ["H", "1a", 0.0632, 0.277, 0.8485], ["H", "1a", 0.0737, 0.4218, 0.9984], ["H", "1a", 0.0852, 0.4805, 0.8153], ["H", "1a", 0.1169, 0.0495, 0.9698], ["H", "1a", 0.0947, 0.6834, 0.0312], ["H", "1a", 0.1532, -0.0069, 0.4835], ["H", "1a", 0.1241, 0.8248, 0.656], ["H", "1a", 0.2324, 0.5258, 0.6216], ["H", "1a", 0.2358, 0.7021, 0.2262], ["H", "1a", 0.2967, 0.8035, 0.0795], ["H", "1a", 0.3089, 0.1845, 0.2243], ["H", "1a", 0.3097, 0.0691, 0.7998], ["H", "1a", 0.4198, 0.4385, 0.3867], ["H", "1a", 0.4672, 0.3981, 0.817], ["H", "1a", 0.4568, 0.8088, 0.5318], ["H", "1a", 0.5048, -0.0232, 0.2901], ["H", "1a", 0.5819, 0.3469, 0.6215], ["H", "1a", 0.636, 0.9528, 0.9762], ["H", "1a", 0.5983, 0.6129, 0.2226], ["H", "1a", 0.7355, 0.639, 0.035], ["H", "1a", 0.7685, 0.2156, 0.6497], ["H", "1a", 0.7706, 0.7166, 0.6779], ["H", "1a", 0.782, 0.4048, 0.5729], ["H", "1a", 0.807, 0.0666, 0.2255], ["H", "1a", 0.8954, 0.3298, 0.1955], ["H", "1a", 0.9147, 0.0986, 0.017], ["H", "1a", 0.9202, 0.9219, 0.904], ["O", "1a", 0.1846, 0.0115, 0.2668], ["O", "1a", 0.738, 0.3392, 0.9243], ["O", "1a", 0.7683, 0.5789, 0.8224], ["O", "1a", 0.9306, 0.8502, 0.2031], ["N", "1a", 0.1629, 0.4481, 0.5317], ["N", "1a", 0.1928, 0.2908, 0.5423], ["N", "1a", 0.2573, 0.824, 0.7291], ["N", "1a", 0.3455, 0.6848, 0.7575], ["N", "1a", 0.3848, 0.2735, 0.1972], ["N", "1a", 0.4252, 0.2621, 0.0633], ["N", "1a", 0.745, 0.7879, 0.5846], ["N", "1a", 0.8805, 0.8339, 0.528]], "relaxed_in": "r²SCAN+rVV10", "starting_structure": "a measured one from the Crystallography Open Database"}, "values": {"band_gap_eV": 5.76, "gap_type": "indirect", "valence_top_at": "zone-boundary point k = (0, 0, 0.5)", "conduction_bottom_at": "zone-boundary point k = (0.5, −0.5, 0)", "least_direct_gap_eV": 5.81, "least_direct_gap_at": "Γ", "band_gap_with_spin_orbit_eV": 5.76}, "ground_state": {"method": "r²SCAN+rVV10", "program": "dft", "energy_above_hull_meV_per_atom": 237, "band_gap_eV": 4.82, "magnetic_order": "none"}, "notes_on_the_results": {"notes": ["Spin–orbit coupling doesn't change the gap in r²SCAN on this structure, and so is taken not to change HSE06's."]}, "run_times": {"this_property": ["HSE06 single point with band energies (62 atoms, 12 k-points, bands at 6 k-points): 39 s on 16 vCPUs (AMD EPYC).", "r²SCAN single point, 2 runs (62 atoms): 12 s (3×3×3 k-mesh) and 24 s (72 k-points) on 16 vCPUs (AMD EPYC).", "r²SCAN single point with band energies, 3 runs (62 atoms, 3×3×3 k-mesh): from 23 s (bands at 15 k-points) to 54 s (bands at 107 k-points) on 16 vCPUs, summing to 1.8 min.", "r²SCAN+SOC single point with band energies (62 atoms, 3×3×3 k-mesh, with a search for the band edges over many further k-points): 1.8 min on 16 vCPUs (AMD EPYC).", "Together these used 79 vCPU-minutes.", "Of these, the runs added for a study of the band edges with spin–orbit coupling (methods run: r²SCAN, r²SCAN+SOC) used 68 vCPU-minutes.", "A calculation may also rest on runs that weren't added for it."]}}